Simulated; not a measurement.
{"formula": "LaPt", "space_group": "Cmcm", "property": "relaxed structure and ground state", "method": {"name": "optB88-vdW", "program": "VASP 6.6.1", "in_general": "The crystal is relaxed with density functional theory in VASP, a plane-wave PAW code, using optB88-vdW, a nonlocal van der Waals functional, with spin. DFT starts from a learned potential's guess (PET-MAD or PET-OMat) where that lies near the starting structure, and from the starting structure too where the guess goes far. A few collinear magnetic orders are tried wherever a moment survives, and the relaxation keeps the starting symmetry unless such an order lowers it. All this is at 0 K, for perfectly ordered crystals, without zero-point energy, spin–orbit coupling or a Hubbard U. VASP gives the energies, forces and stresses, and our own optimiser moves the atoms and the cell, with the stress corrected for the finite cutoff."}, "structure": {"cell": {"a": 3.978, "b": 11.192, "c": 4.573}, "sites": [["La", "4c", 0, 0.1348, 0.25], ["Pt", "4c", 0, 0.4057, 0.25]], "relaxed_in": "optB88-vdW", "starting_structure": "a calculated one from the Materials Project", "before_relaxation": {"space_group": "Cmcm", "cell": {"a": 3.985, "b": 11.166, "c": 4.546}, "sites": [["La", "4c", 0, 0.1356, 0.25], ["Pt", "4c", 0, 0.4088, 0.25]]}}, "values": {"volume_Å3_per_atom": 25.45, "density_g_per_cm3": 10.9, "formation_energy_eV_per_atom": -1.276, "band_gap_eV": 0.0, "magnetic_order": "none"}, "notes_on_the_results": {"notes": ["Relaxed LaPt: space group Cmcm, 4 atoms in the primitive cell, 25.45 Å³ per atom, 10.90 g/cm³", "Neighbours: La has 7 Pt (1 at 3.03, 4 at 3.06 and 2 at 3.24 Å) and 8 La (2 at 3.79 and 6 at 3.98 Å). Pt has 7 La (1 at 3.03, 4 at 3.06 and 2 at 3.24 Å) and 2 Pt at 3.11 Å.", "Formation energy: −1.276 eV per atom, from double hcp La (space group P6_3/mmc) and fcc Pt (space group Fm-3m).", "Magnetism: no moments. No lower state came from starting with parallel or opposed spins.", "Band gap (optB88-vdW): none, so it is a metal. The density of states at the Fermi level, averaged over about 0.1 eV, is 0.76 per eV per atom."]}, "run_times": {"this_calculation": ["VASP, optB88-vdW single point, 9 runs (light settings): from 38 s (4 atoms, 216 k-points) to 8.3 min (4 atoms, 48 k-points, spin-polarised) on 16 vCPUs, summing to 18 min.", "The learned potential PET-OMat, finite-difference Hessian to precondition DFT's relaxation, 2 runs (4 atoms): 9 s each on 4 vCPUs (Intel Xeon).", "VASP, optB88-vdW relaxation, 2 runs (4 atoms): 6.0 min (1,050 k-points, 4 steps) and 31 min (200 k-points, 5 steps) on 16 vCPUs (AMD EPYC).", "VASP, optB88-vdW single point with band energies (4 atoms, 480 k-points, bands at 214 k-points): 2.4 min on 16 vCPUs (Intel Xeon).", "Together these used 15 vCPU-hours."]}}